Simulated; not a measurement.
{"formula": "W2Ru3Os3", "space_group": "Pm", "property": "relaxed structure and formation energy", "method": {"name": "r²SCAN", "program": "dft", "known_error": "On alloys and other crystals with few anions or none in our tests, it missed measured formation enthalpies by 0.05 eV per atom and volumes by 1.5% on average. Its competing phases and elements may have used any of our builds. Put on one zero, their energies agreed within 0.13 meV per atom in nine of ten, but about one magnetic run in fifty ended in another state."}, "notes": ["A learned potential took the relaxation's first steps, and DFT finished it. No distortion of lower symmetry was looked for, except any that an order of spins or orbitals brings, so the crystal may be unstable against one.", "The values with spin–orbit coupling rest on a further run, with no atom moved. All the others leave it out.", "The hull is built from a list of measured and predicted phases of these elements, in the same method. Most of those were relaxed by a learned potential and then loosely by DFT, which in a few left the potential's cell as it was.", "In our tests the cohesive energies of 22 transition metals missed by 0.4 eV per atom on average, and a compound carries its elements' errors in proportion.", "The states at the Fermi level are averaged over about 0.1 eV.", "A label such as W1 counts that element's sites, in the structure's order.", "The formation energy is relative to bcc W, hcp Ru and hcp Os.", "Our list of phases has no other structure of this formula, so none was compared."], "values": {"formation_energy_eV_per_atom": -0.054, "energy_above_hull_meV_per_atom": 0, "cohesive_energy_eV_per_atom": 7.45, "band_gap_eV": 0.0, "states_at_fermi_level_per_eV_per_atom": 0.88, "unenhanced_sommerfeld_coefficient_mJ_per_K2_per_mol_of_atoms": 2.08, "density_g_per_cm3": 18.08, "volume_Å3_per_atom": 14.25, "magnetic_order": "none", "formation_energy_with_spin_orbit_eV_per_atom": -0.056, "band_gap_with_spin_orbit_eV": 0.0, "states_at_fermi_level_with_spin_orbit_per_eV_per_atom": 0.92, "dimensions_of_bonding": 3, "is_polar": true, "nearest_neighbours_Å": {"Os–Os": 2.68, "Ru–Os": 2.68, "W–Ru": 2.69}, "neighbours": {"W1 and W2": "6 Ru at 2.69 to 2.76 Å and 6 Os at 2.70 to 2.77 Å [anticuboctahedron]", "Ru1": "4 Os (2 at 2.68, 1 at 2.73 and 1 at 2.75 Å), 4 W (2 at 2.69, 1 at 2.73 and 1 at 2.76 Å) and 4 Ru (2 at 2.71, 1 at 2.73 and 1 at 2.77 Å) [anticuboctahedron]", "Ru2 and Ru3": "6 Os at 2.70 to 2.77 Å, 4 W at 2.70 to 2.76 Å and 2 Ru at 2.71 to 2.77 Å [anticuboctahedron]", "Os1": "2 Os at 2.68 Å, 6 Ru at 2.70 to 2.75 Å and 4 W (2 at 2.70 and 2 at 2.75 Å) [anticuboctahedron]", "Os2": "4 Os (2 at 2.68, 1 at 2.73 and 1 at 2.75 Å), 4 W (2 at 2.70, 1 at 2.73 and 1 at 2.76 Å) and 4 Ru (2 at 2.72, 1 at 2.73 and 1 at 2.77 Å) [anticuboctahedron]", "Os3": "6 Ru at 2.68 to 2.76 Å, 4 W (2 at 2.70, 1 at 2.73 and 1 at 2.77 Å) and 2 Os at 2.73 and 2.75 Å [anticuboctahedron]"}, "shortest_distances_of_other_pairs_Å": {"W–W": 3.84}, "lowest_mixture_of_other_formulas": [{"formula": "WRu2Os", "space_group": "Ama2", "share_of_atoms": 0.75, "formation_energy_eV_per_atom": -0.054, "structure_is_from": "OQMD"}, {"formula": "WOs3", "space_group": "P6_3/mmc", "share_of_atoms": 0.25, "formation_energy_eV_per_atom": -0.048, "structure_is_from": "the Materials Project"}], "energy_above_that_mixture_meV_per_atom": -1}, "structure": {"cell": {"a": 5.482, "b": 4.365, "c": 5.493, "beta": 119.84}, "sites": [["W", "1a", 0, 0, 0], ["W", "1b", 0.3332, 0.5, 0.6684], ["Ru", "1a", 0.001, 0, 0.4972], ["Ru", "1a", 0.5044, 0, 1.0008], ["Ru", "1b", 0.8342, 0.5, 0.6676], ["Os", "1a", 0.5007, 0, 0.4996], ["Os", "1b", 0.3357, 0.5, 0.1723], ["Os", "1b", 0.8369, 0.5, 0.1716]], "relaxed_in": "r²SCAN", "before_relaxation": {"source": "a guess, made by putting other elements into another crystal's structure, and relaxing or resizing it with learned potentials", "space_group": "Pm", "cell": {"a": 5.482, "b": 4.347, "c": 5.491, "beta": 119.8}, "sites": [["W", "1a", 0, 0, 0], ["W", "1b", 0.3328, 0.5, 0.6648], ["Ru", "1a", 0.0007, 0, 0.4978], ["Ru", "1a", 0.5029, 0, 0.9987], ["Ru", "1b", 0.834, 0.5, 0.6676], ["Os", "1a", 0.5013, 0, 0.4987], ["Os", "1b", 0.336, 0.5, 0.1704], ["Os", "1b", 0.8352, 0.5, 0.1693]]}}, "notes_on_the_results": {"notes": ["The relaxed crystal is itself among the listed phases, one built by analogy with a form of W₂Ru₃Ir₃.", "No lower state came from starting with parallel or opposed spins."]}, "run_times": {"relaxation_and_ground_state": ["The learned potential PET-MAD, first guess at the structure, which DFT may not use (8 atoms): 8 s on 4 vCPUs (Intel Xeon).", "r²SCAN single point, 18 runs (8 atoms): from 16 s (90 k-points, spin-polarised) to 60 s (288 k-points, spin-polarised, light settings) on 4 vCPUs (Intel Xeon), summing to 11 min.", "r²SCAN single point, 3 runs: from 26 s (16 atoms, 168 k-points, spin-polarised, light settings) to 34 s (16 atoms, 144 k-points, spin-polarised, light settings) on 16 vCPUs (Intel Xeon), summing to 88 s.", "r²SCAN relaxation, 2 runs (8 atoms): 17 s (320 k-points, 5 steps) and 33 s (768 k-points, 4 steps) on 16 vCPUs (Intel Xeon).", "r²SCAN single point with band energies (8 atoms, 441 k-points, bands at 542 k-points): 23 s on 16 vCPUs (Intel Xeon).", "r²SCAN single point with density of states (8 atoms, 189 k-points, 1,512-point k-mesh for the density of states): 20 s on 16 vCPUs (Intel Xeon).", "r²SCAN+SOC single point with density of states (8 atoms, 189 k-points, 1,512-point k-mesh for the density of states): 78 s on 16 vCPUs (Intel Xeon).", "Together these used 1.9 vCPU-hours."]}}